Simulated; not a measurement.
{"title": "Diffusion of In through Ru₂Al₃, by Al vacancies", "series": ["Guests in Ru₂Al₃, on the Al site", "In in intermetallic compounds, on a host atom's site"], "method": "Plane-wave PAW DFT in our DFT code, in a neutral periodic cell of the ideal crystal, of fixed size, at 0 K, with no zero-point energy or spin–orbit coupling. The learned potential PET-MAD-S 1.6 proposed starting structures, and gives none of the values. r²SCAN relaxed them with quicker settings: a 2×2×2 k-mesh, a smearing of 0.2 eV, coarser grids, larger cores for a host's late metals, and plane waves that fade out around 390 eV. r²SCAN's energies are single points at those structures, on a 5×5×5 mesh (interpolated from a coarser one) with that cutoff at 450 eV and a search for lower electronic and magnetic states, and are extrapolated from a smearing of 0.1 eV to none. PBEsol, RPBE and optB86b-vdW gave single points on the coarse mesh, with spin only where r²SCAN has moments and with those structures stretched to each one's own lattice, and take r²SCAN's correction for the mesh.", "search": "The potential found 20 forms and tried 79 paths between them. r²SCAN then made 23 relaxations, screened the saddles that could matter by single points, and made 3 climbing-image elastic bands, from bent starts. No saddle's vibrations were calculated. The search allows one vacancy, within 5.0 Å of the guest, and at most one host atom on a wrong site, so it leaves out clusters of vacancies. This is diffusion through the perfect lattice, while in a real film grain boundaries are often much faster.", "definitions": "The migration barrier is the highest saddle of the lowest path found on which the guest can travel without end, over the defect's lowest form. The pair has to travel as a whole, so the vacancy must also get round the guest, or leave it and come back. A binding energy is positive where the two attract. The activation energies are the highest saddle over the lone guest on its site, with and without the cost of making the vacancy, and hold at low temperature while few guests are paired. But where a vacancy costs less than the binding energy, most guests on these sites are paired in equilibrium, so the one with equilibrium vacancies counts from the pair, and equals the migration barrier. Clusters aren't allowed for. A guest that prefers another sort of site has to pay that difference too. A removed host atom goes to a reservoir at either of two limits. Each is where the host meets that pure element (hexagonal close-packed Ru; face-centred cubic Al) or, if that comes first, where the other element's vacancies cost nothing. Each method has its own limits, which are named as in r²SCAN. These are outer bounds, which ignore antisites, the host's other compounds and any that the guest would form. A relaxation volume is by how much the defect would swell the crystal at a fixed shape (which the bulk modulus also assumes), and directions are on the conventional cell's three axes.", "known_errors": "Against measurements, the main method's activation energies with equilibrium vacancies, taken at a pure element's chemical potential or midway between the two and not at these records' narrower limits, were 51% off on average (2.25 eV, and at worst 101% too high, for Mo in MoSi₂) for 10 cases in TiC, ZrC, NbC, NiAl, MoSi₂, TiSi₂, CoSi₂ and TiN, and 9 were too high. That misses our mark for the values. The other functionals erred alike. The cell's size and the search's limits explain a part. The rest, which wasn't tested, is probably that real samples are off stoichiometry, and diffuse by clusters of defects or along boundaries. So diffusion in a real film may be many decades faster. The barrier wasn't checked apart from the other terms. In tests, a final mesh 1.6 times as dense moved 9 barriers by 0.01 eV on average (0.4% of their size, and 0.03 eV at most), and 21 vacancies' formation energies by 0.03 eV on average (1.4% of their size, and 0.13 eV at most). Cells of twice the size moved 14 barriers by 0.09 eV on average (3.0% of their size, and 0.39 eV at most), and 12 vacancies' formation energies by 0.07 eV on average (2.3% of their size, and 0.29 eV at most). VASP in our DFT code's place moved 7 barriers by 0.01 eV on average (0.3% of their size, and 0.02 eV at most), and 4 vacancies' formation energies by 0.01 eV on average (0.3% of their size, and 0.02 eV at most). The search can miss a lower path or form. Of 53 routes that a test searched again, twice as hard and with other potentials, 4 ended with a saddle or a resting form over 0.1 eV lower, and 2 with one that much higher, by up to 23% of the barrier. Binding energies are less sure in proportion. The denser mesh moved 7 of them by 0.03 eV on average (9% of their size, and 0.06 eV at most), and the larger cells moved 10 by 0.04 eV (10%, and 0.14 eV at most).", "doubts": ["Some of these results are doubtful; see the notes after them."], "host": {"name": "Ru₂Al₃", "structure": "Os₂Al₃ type", "space_group": "I4/mmm (139)", "r²SCAN lattice constants, Å": [3.077, 3.077, 14.287], "r²SCAN bulk modulus, GPa": 194, "supercell": "125 sites, at least 13.01 Å from their images", "formation energy, eV per atom": {"r²SCAN": -0.77, "PBEsol": -0.67, "RPBE": -0.67, "optB86b-vdW": -0.67}, "r²SCAN mean Bader charges, e": {"Ru": -2.96, "Al": 1.98}, "r²SCAN chemical potentials, in eV from the pure elements'": {"Ru-rich": {"Ru": 0.0, "Al": -1.28}, "Al-rich": {"Ru": -1.91, "Al": 0.0}}}, "values": {"migration barrier, eV": {"r²SCAN": 1.47, "PBEsol": 1.29, "RPBE": 1.27, "optB86b-vdW": 1.3}, "vacancy's formation energy, eV": {"against pure Al": {"r²SCAN": 3.28, "PBEsol": 3.15, "RPBE": 2.89, "optB86b-vdW": 2.98}, "Ru-rich": {"r²SCAN": 2.0, "PBEsol": 2.03, "RPBE": 1.77, "optB86b-vdW": 1.87}, "Al-rich": {"r²SCAN": 3.28, "PBEsol": 3.15, "RPBE": 2.89, "optB86b-vdW": 2.98}}, "activation energy with equilibrium vacancies, eV": {"Ru-rich": {"r²SCAN": 3.21, "PBEsol": 3.09, "RPBE": 2.81, "optB86b-vdW": 2.93}, "Al-rich": {"r²SCAN": 4.48, "PBEsol": 4.21, "RPBE": 3.93, "optB86b-vdW": 4.04}}, "binding energy of the lowest pair, eV": {"r²SCAN": 0.26, "PBEsol": 0.23, "RPBE": 0.23, "optB86b-vdW": 0.24}, "activation energy at a fixed concentration of vacancies, eV": {"r²SCAN": 1.2, "PBEsol": 1.06, "RPBE": 1.04, "optB86b-vdW": 1.06}, "the path's highest hop that moves the guest": {"in which": "the guest moves 2.05 Å", "its top over the lowest pair, eV": {"r²SCAN": 0.66, "PBEsol": 0.57, "RPBE": 0.52, "optB86b-vdW": 0.57}}, "directions": "That barrier is for travel within the (0 0 1) plane or any equivalent. A vacancy that goes further than 5.0 Å from the guest wasn't tried, and might open more directions at that barrier.", "migration barrier in all three dimensions (an upper bound), eV": {"r²SCAN": 3.91, "PBEsol": 3.78, "RPBE": 3.46, "optB86b-vdW": 3.62}, "agreement": "r²SCAN, PBEsol, RPBE and optB86b-vdW put the migration barrier from 1.27 to 1.47 eV, a spread of 14% of r²SCAN's value."}, "rates": {"about": "Each is log₁₀ of a rate in s⁻¹, as ν exp(−E/kT) with that functional's energy. ν is 6 THz, the frequency in a sine-shaped well of the limiting hop's r²SCAN height, length and mass. That leaves out the entropy and the number of equivalent hops, which can add two or more decades, and an error of 0.1 eV is 0.75 decades at 400 °C.", "one pair's passages over the highest saddle": {"100 °C": {"r²SCAN": -7.0, "PBEsol": -4.7, "RPBE": -4.3, "optB86b-vdW": -4.7}, "400 °C": {"r²SCAN": 1.8, "PBEsol": 3.1, "RPBE": 3.3, "optB86b-vdW": 3.1}, "800 °C": {"r²SCAN": 5.9, "PBEsol": 6.7, "RPBE": 6.8, "optB86b-vdW": 6.7}}}, "the lowest form, in r²SCAN": {"form": "The guest is on a site of Al, 0.08 Å from its centre. Empty site: Al (2.7 Å from the guest).", "guest's nearest atoms' distances, Å": {"Ru": [2.65, 2.65, 2.65, 2.65, 2.74, 2.74, 2.74, 2.74], "Al": [2.89, 3.11, 3.11, 3.11, 3.11]}, "guest's Bader charge, e": 0.45, "guest's Bader volume, Å³": 14.8, "guest's moment, μB": 0.0, "relaxation volume, Å³": 0.7, "atoms around the guest (x y z from it, Å)": "Ru 1.56 -1.56 1.46; Ru -1.56 -1.56 1.46; Ru 1.56 1.56 1.46; Ru -1.56 1.57 1.46; Ru -1.56 -1.56 -1.63; Ru 1.56 -1.56 -1.63; Ru -1.56 1.56 -1.63; Ru 1.56 1.56 -1.63; Al 0.00 0.00 -2.89; Al 0.00 -3.11 -0.08; Al -3.11 0.00 -0.08; Al 3.11 0.00 -0.08; Al 0.00 3.11 -0.08"}, "the highest saddle, in r²SCAN": {"on a hop in which": "an atom of Al moves 2.58 Å", "that atom's nearest atoms' distances, Å": {"Ru": [2.43, 2.51, 2.93, 3.07], "Al": [2.54, 2.54, 2.68], "In": [2.63]}, "guest's nearest atoms' distances, Å": {"Ru": [2.62, 2.64, 2.65, 2.68, 2.78], "Al": [2.63, 2.69, 2.71, 2.76, 2.91, 2.98, 3.06, 3.11]}, "guest's Bader charge, e": -0.06, "guest's Bader volume, Å³": 16.7, "guest's moment, μB": 0.0, "relaxation volume, Å³": 1.2, "atoms around the guest (x y z from it, Å)": "Ru -1.55 1.54 1.44; Al 2.37 0.83 -0.76; Ru 1.63 -1.57 1.37; Ru -1.55 -1.61 1.42; Ru 1.59 1.53 1.52; Al -1.56 1.54 -1.56; Al -1.54 -1.61 -1.54; Al 1.63 -1.62 -1.54; Ru 0.05 -0.03 -2.78; Al 0.01 -0.06 2.91; Al 0.09 2.97 0.09; Al -3.06 -0.04 0.13; Al 0.03 -3.10 0.12"}, "path": {"about": "Energies here are r²SCAN's with the quicker settings, over form A, which is the lowest with the final ones. These hops can be repeated without end, and each round advances the guest by 1.54 Å along [1 0 0] on average.", "forms": {"A": {"energy, eV": 0.0, "form": "The guest is on a site of Al, 0.08 Å from its centre. Empty site: Al (2.7 Å from the guest)."}, "B": {"energy, eV": 0.15, "form": "The guest is on a site of Al, 0.33 Å from its centre. Empty site: Al (2.4 Å from the guest)."}, "C": {"energy, eV": 0.55, "form": "The guest is on a site of Al, 0.11 Å from its centre. Empty site: Al (3.0 Å from the guest)."}}, "hops": [{"from": "B", "to": "C", "in which": "an atom of Al moves 2.58 Å", "top, eV": 1.5}, {"from": "C", "to": "B", "in which": "an atom of Al moves 2.58 Å", "top, eV": 1.5}, {"from": "B", "to": "B", "in which": "the guest moves 2.05 Å", "top, eV": 0.67}]}, "notes_on_the_results": {"doubts": ["A host atom's hop limits the path, and atoms can take wrong sites well under its top. Cycles with two host atoms on wrong sites weren't tried, so the barrier is an upper bound."]}, "run_times": ["r²SCAN relaxation of the perfect supercell, in our DFT code (125 atoms): 48 s on 16 vCPUs (AMD EPYC).", "r²SCAN single points at the full cutoff, on the fine mesh with a search for lower electronic states, and on the coarse mesh, in our DFT code, 7 runs (124 to 125 atoms): 28 to 34 s each on one H100.", "single points in PBEsol, RPBE, optB86b-vdW, in our DFT code, 4 runs (124 to 125 atoms): 10 to 26 s each on one H100.", "relaxations of a reference crystal or molecule in each functional, in our DFT code, 8 runs (1 to 5 atoms): 5 to 53 s each on 8 vCPUs (AMD EPYC).", "a search for forms and paths with the learned potential PET-MAD-S 1.6, which only proposes structures (124 atoms): 754 s on 8 vCPUs (Intel Xeon).", "a stretch of the search for the lowest path, which is many r²SCAN relaxations and elastic bands, in our DFT code (124 atoms): 139 s on one H100.", "a search for single sites' forms with the learned potential PET-MAD-S 1.6, which only proposes structures, 2 runs (124 to 125 atoms): 154 to 643 s each on 4 vCPUs (AMD EPYC).", "r²SCAN relaxations of one site, in our DFT code, 2 runs (124 to 125 atoms): 140 to 258 s each on 8 vCPUs (AMD EPYC, AMD EPYC 9755)."]}